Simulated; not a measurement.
{"formula": "NaBa3SbO6", "space_group": "R-3c", "property": "lattice thermal conductivity", "of": {"temperature_K": 300}, "method": {"name": "the phonons' Boltzmann equation with three-phonon, four-phonon and isotope scattering, and wave-like tunnelling between branches, on forces from r²SCAN", "program": "The DFT code, phono3py 4.13 and FourPhonon 1.3, with our own scripts for the force constants", "known_error": "In our test of r²SCAN near 300 K on 44 crystals that are bonded in three dimensions, it lay typically 13% above single crystals' measured values and 50% above polycrystals', and one in ten was off by a factor of 2."}, "notes": ["The crystal is taken as perfectly ordered, and any mixing of its elements on one kind of site, as in a solid solution, would usually lower the conductivity, and greatly if their masses differ widely.", "The conductivity is a mean over directions, for the perfect lattice as it is at 0 K, whether or not that survives to this temperature.", "The force constants were fitted to the forces in 64 randomly displaced supercells, with Born charges found by perturbation theory with r²SCAN.", "The strongest bonds set the cubic forces' share, which says little of a loosely held atom.", "The carriers' medians are weighted by the heat that each mode carries, and that of the free path needn't be the product of the other two. These medians follow whichever modes still carry the heat, so more scattering can raise them.", "Branches are counted from the lowest at each wavevector.", "The phonons' mesh has 375 wavevectors, and a listed mode's share of the heat is that of all its equivalent wavevectors together. The modes nearest Γ also stand for the longer waves that the mesh misses, so their shares, and those of the lowest frequencies, depend on the mesh.", "Tunnelling between branches is in the conductivity, and is left out of the shares of the heat and of the medians.", "Wavevectors q are in the reciprocal axes of the conventional cell.", "The values leave out spin–orbit coupling.", "The remaining notes are on the crystal's structure and ground state.", "The gap in r²SCAN is typically 20 to 30% too narrow, by our tests."], "values": {"conductivity_W_per_m_K": 4.0, "conductivity_by_axis_W_per_m_K": {"a": 3.6, "b": 3.6, "c": 4.6}, "isotopically_pure_conductivity_W_per_m_K": 4.0, "conductivity_in_100_nm_grains_W_per_m_K": 2.6, "conductivity_by_axis_within_one_100_nm_grain_W_per_m_K": {"a": 2.4, "b": 2.4, "c": 3.1}, "frequency_below_which_heat_is_carried_in_100_nm_grains_cm-1": {"50%": 60, "90%": 195}, "percent_of_heat_by_the_lowest_three_branches_in_100_nm_grains": 63, "lattice_thermal_diffusivity_mm2_per_s": 1.9, "isochoric_heat_capacity_MJ_per_m3_K": 2.12, "heat_carriers": {"median_free_path_nm": 42, "median_speed_km_per_s": 2.5, "median_lifetime_ps": 16, "percent_of_heat_capacity_that_carries_half_the_heat": 0.74}, "frequency_below_which_heat_is_carried_cm-1": {"50%": 46, "90%": 141}, "percent_of_heat_by_frequency_cm-1": {"0 to 50": 54, "50 to 100": 27, "100 to 150": 10, "150 to 200": 2, "200 to 250": 0, "250 to 300": 1, "300 to 350": 1, "over 350": 4}, "percent_of_heat_by_branch": {"1": 20, "2": 27, "3": 28, "4": 2, "5": 1, "6": 0, "7 to 66": 22}, "modes_that_carry_the_most_heat": [{"branch": 3, "at": "q = (1/5, 0, 0)", "equivalent_wavevectors": 6, "frequency_cm-1": 38, "speed_km_per_s": 5.0, "lifetime_ps": 28, "percent_of_heat": 6.6}, {"branch": 3, "at": "q = (0, 0, 1/5)", "equivalent_wavevectors": 2, "frequency_cm-1": 28, "speed_km_per_s": 5.0, "lifetime_ps": 99, "percent_of_heat": 5.8}, {"branch": 2, "at": "q = (1/5, 0, 0)", "equivalent_wavevectors": 6, "frequency_cm-1": 20, "speed_km_per_s": 2.7, "lifetime_ps": 58, "percent_of_heat": 4.1}, {"branch": 2, "at": "q = (1/5, 0, 1/5)", "equivalent_wavevectors": 6, "frequency_cm-1": 28, "speed_km_per_s": 2.9, "lifetime_ps": 57, "percent_of_heat": 3.6}, {"branch": 3, "at": "q = (1/5, 0, 1/5)", "equivalent_wavevectors": 6, "frequency_cm-1": 44, "speed_km_per_s": 4.5, "lifetime_ps": 22, "percent_of_heat": 3.5}, {"branch": 2, "at": "q = (0, 1/5, 1/5)", "equivalent_wavevectors": 6, "frequency_cm-1": 27, "speed_km_per_s": 2.8, "lifetime_ps": 53, "percent_of_heat": 3.3}, {"branch": 3, "at": "q = (0, 1/5, 1/5)", "equivalent_wavevectors": 6, "frequency_cm-1": 46, "speed_km_per_s": 4.7, "lifetime_ps": 19, "percent_of_heat": 3.1}, {"branch": 1, "at": "q = (1/5, 0, 0)", "equivalent_wavevectors": 6, "frequency_cm-1": 19, "speed_km_per_s": 2.5, "lifetime_ps": 31, "percent_of_heat": 1.8}], "heat_capacity_weighted_anharmonic_linewidth_percent_of_frequency": 2.1, "cubic_forces_at_classical_thermal_displacements_percent_of_harmonic": 17, "four_phonon_percent_of_heat_carrying_phonons_scattering": 6, "tunnelling_percent_of_conductivity": 7}, "structure": {"cell": {"a": 10.283, "c": 11.958}, "sites": [["Na", "6a", 0, 0, 0.25], ["Ba", "18e", 0.3502, 0, 0.25], ["Sb", "6b", 0, 0, 0], ["O", "36f", 0.0176, 0.1677, 0.4012]], "relaxed_in": "r²SCAN", "starting_structure": "a calculated one from the Materials Project"}, "ground_state": {"method": "r²SCAN", "program": "dft", "energy_above_hull_meV_per_atom": 0, "magnetic_order": "none"}, "notes_on_the_results": {"notes": ["The conductivity would be 6% higher without four-phonon scattering, and unchanged in the relaxation-time approximation.", "Our own correction for the longest sound waves, which phono3py's mesh samples poorly, gives 14% of the conductivity.", "The grains' walls are taken to scatter every phonon. The conductivity in grains includes 0.27 W/(m K) of tunnelling, which was calculated again with the walls' scattering added to the modes' widths. The values by axis within one grain include tunnelling.", "Tunnelling isn't calculated again for the mean values without four-phonon scattering and with one isotope of each element, but is held at 0.26 W/(m K).", "By the fitted force constants, the lowest optical mode at Γ is 80 cm⁻¹, with 98% of its kinetic energy on Ba; and the lowest mode of the waves that double the cell, at q = (1/2, 0, 1/2), is 60 cm⁻¹, with 78% of its kinetic energy on Ba and 11% on Sb. A mode can be low because its atoms are heavy, so these shares needn't show which atom is held most loosely.", "A separate calculation of its harmonic spectrum, by frozen waves, found no imaginary mode at its own wavevectors."]}, "run_times": {"this_property": ["Drawing of randomly displaced supercells: 2 s on 4 vCPUs (AMD EPYC).", "r²SCAN single point, 68 runs: from 8 s (110 atoms, 2 k-points) to 34 s (110 atoms, 2×2×2 k-mesh) on 16 vCPUs (AMD EPYC), summing to 17 min.", "r²SCAN DFPT permittivity and Born charges with their ground state (22 atoms, 32 k-points, further k-points of its own for the field's response): 14 s on 16 vCPUs (AMD EPYC).", "phono3py and FourPhonon, phonon Boltzmann transport with three-phonon scattering and randomly sampled four-phonon processes, after a fit of force constants to given forces (22 atoms, 375 three-phonon q-points): 7.6 min on 16 vCPUs (AMD EPYC).", "Together these used 6.6 vCPU-hours."]}}